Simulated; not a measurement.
{"formula": "In7GaP8", "space_group": "F-43m", "property": "quasiparticle band gap", "method": {"name": "G₀W₀ from r²SCAN, without phonons or spin–orbit coupling, but for the values that name the coupling", "program": "dft", "known_error": "In our tests on 16 semiconductors with heavy atoms, none an oxide, G₀W₀ from r²SCAN missed the measured band gap by 0.2 eV on average without spin–orbit coupling, and by 0.13 with it."}, "notes": ["Whether the gap is direct is left open, since the calculated cell is nearly 8 copies of a smaller one, whose bands it folds together.", "For the gap with spin–orbit coupling, each band edge is moved as the coupling moves it in r²SCAN.", "The DFT code gives the quasiparticle levels, and our own scripts extrapolate them in plane waves and k-points and interpolate them onto a denser mesh of k-points."], "structure": {"cell": {"a": 11.661}, "sites": [["In", "4a", 0, 0, 0], ["In", "24g", 0.0004, 0.25, 0.25], ["Ga", "4b", 0.5, 0.5, 0.5], ["P", "16e", 0.3804, 0.3804, 0.3804], ["P", "16e", 0.875, 0.875, 0.875]], "relaxed_in": "r²SCAN+rVV10", "starting_structure": "an ordered model of a disordered alloy, made by putting other elements into a structure from the Materials Project or the Crystallography Open Database and relaxing it with the learned potential PET-OMat"}, "values": {"band_gap_eV": 1.46, "gap_type": null, "least_direct_gap_eV": null, "numerical_error_eV": 0.07, "quasiparticle_weight_at_valence_top": 0.76, "quasiparticle_weight_at_conduction_bottom": 0.78, "gap_between_the_same_states_in_r²SCAN_eV": 1.05, "gap_between_the_same_states_with_bare_exchange_eV": 6.2, "band_gap_with_spin_orbit_eV": 1.43}, "ground_state": {"method": "r²SCAN+rVV10", "program": "dft", "energy_above_hull_meV_per_atom": 14, "band_gap_eV": 1.02, "magnetic_order": "none"}, "notes_on_the_results": {"notes": ["G₀W₀ starts from r²SCAN without rVV10, whose gap on this structure is 1.05 eV.", "On 27 k-points, with the screening and the empty bands cut off at 100 eV, G₀W₀'s gap is an unconverged 1.43 eV. Extrapolating the mesh, from 16 and 27 points, changes that by +0.05 eV. Extrapolating the basis, by runs with harder PAW files and cutoffs of up to 260 eV on a coarser mesh, and by a remainder that is fitted to higher cutoffs in small cells, changes it by −0.02 eV. The numerical error is about ±0.07 eV, mostly from the basis."]}, "run_times": {"this_property": ["G₀W₀@r²SCAN quasiparticle energies with their ground state, 4 runs (16 atoms): from 12 s (1 k-point, 972 bands, 100 eV screening cutoff) to 67 s (16 k-points, 972 bands, 100 eV screening cutoff) on 4 vCPUs (Intel Xeon), summing to 2.6 min.", "G₀W₀@r²SCAN quasiparticle energies with their ground state, 2 runs (16 atoms): 55 s (1 k-point, 3,878 bands, 260 eV screening cutoff) and 76 s (3×3×3 k-mesh, 972 bands, 100 eV screening cutoff) on 16 vCPUs (Intel Xeon).", "r²SCAN+rVV10 single point with band energies (16 atoms, 3×3×3 k-mesh, bands at 4 k-points): 13 s on 4 vCPUs (Intel Xeon 6975P-C).", "r²SCAN single point, 2 runs (16 atoms): 5 s (3×3×3 k-mesh) and 8 s (5×5×5 k-mesh) on 4 vCPUs (AMD EPYC).", "r²SCAN single point with band energies, 2 runs (16 atoms, 3×3×3 k-mesh): 6 s (bands at 2 k-points) and 12 s (bands at 22 k-points) on 4 vCPUs (AMD EPYC).", "r²SCAN+SOC single point with band energies (16 atoms, 3×3×3 k-mesh, with a search for the band edges over many further k-points): 11 s on 16 vCPUs (Intel Xeon).", "Together these used 51 vCPU-minutes."]}}